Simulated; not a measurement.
{"formula": "MoSe2", "space_group": "P-6m2", "property": "quasiparticle band gap", "method": {"name": "G₀W₀ from r²SCAN, without phonons or spin–orbit coupling, but for the values that name the coupling", "program": "dft", "known_error": "In our tests on nine chalcogenides, nitrides and silicides of early transition metals, G₀W₀ from r²SCAN missed the measured gap by 0.15 eV on average, and was usually too wide."}, "notes": ["For the gap with spin–orbit coupling, each band edge is moved as the coupling moves it in r²SCAN.", "The DFT code gives the quasiparticle levels, and our own scripts extrapolate them in plane waves and k-points and interpolate them onto a denser mesh of k-points.", "Coordinates of k are in the reciprocal axes of the conventional cell."], "caution": "The crystal's structure or ground state is in some doubt; see the notes after the results.", "values": {"band_gap_eV": 1.38, "gap_type": "indirect", "valence_top_at": "A", "conduction_bottom_at": "near k = (0.18, 0.18, 0)", "least_direct_gap_eV": 1.82, "least_direct_gap_at": "H", "numerical_error_eV": 0.07, "quasiparticle_weight_at_valence_top": 0.74, "quasiparticle_weight_at_conduction_bottom": 0.75, "gap_between_the_same_states_in_r²SCAN_eV": 1.09, "gap_between_the_same_states_with_bare_exchange_eV": 5.6, "band_gap_with_spin_orbit_eV": 1.37, "least_direct_gap_with_spin_orbit_eV": 1.75}, "measured": ["Measured on MoSe2 (P63/mmc): band gap 1.2 eV (single crystal, optical absorption).", "Measured on MoSe2 (2H, P63/mmc): band gap 1.16 eV (single crystal, 300 K, FTIR transmission).", "Measured on MoSe2 (2H, P63/mmc): band gap 1.1 eV (bulk, indirect).", "Measured on MoSe2 (2H, P63/mmc): smallest direct gap 1.69 eV (single crystal, 77 K, A exciton series limit, E perpendicular to c, exciton absorption series).", "Measured on MoSe2 (P63/mmc): smallest direct gap 1.55 eV (single crystal, 300 K, A exciton transition energy, exciton binding not added, piezoreflectance).", "Measured on MoSe2 (P63/mmc): smallest direct gap 1.47 eV (single crystal, optical absorption)."], "structure": {"cell": {"a": 3.304, "c": 20.25}, "sites": [["Mo", "1a", 0, 0, 0], ["Mo", "2h", "1/3", "2/3", 0.3233], ["Se", "2g", 0, 0, 0.2414], ["Se", "2g", 0, 0, 0.4051], ["Se", "2h", "1/3", "2/3", 0.0819]], "relaxed_in": "r²SCAN+rVV10", "starting_structure": "a calculated one from the Alexandria database"}, "ground_state": {"method": "r²SCAN+rVV10", "program": "dft", "energy_above_hull_meV_per_atom": 8, "band_gap_eV": 1.07, "magnetic_order": "none"}, "notes_on_the_results": {"notes": ["G₀W₀ starts from r²SCAN without rVV10, whose gap on this structure is 1.09 eV.", "On 98 k-points, with the screening and the empty bands cut off at 100 eV, G₀W₀'s gap is an unconverged 1.32 eV. Extrapolating the mesh, from 36 and 98 points, changes that by 0.00 eV. Extrapolating the basis, by runs with harder PAW files and cutoffs of up to 260 eV on a coarser mesh, and by a remainder that is fitted to higher cutoffs in small cells, changes it by +0.07 eV. An edge lies between the mesh's points, where the correction is interpolated. The numerical error is about ±0.07 eV, mostly from the basis.", "Spin–orbit coupling changes r²SCAN's gap by under 0.02 eV.", "The remaining notes are on the crystal's structure and ground state.", "The crystal lies 8 meV per atom above another structure of this formula, one from the Materials Project in space group R3m."]}, "run_times": {"this_property": ["G₀W₀@r²SCAN quasiparticle energies with their ground state, 4 runs (9 atoms): from 13 s (9 k-points, 504 bands, 100 eV screening cutoff) to 56 s (9 k-points, 991 bands, 165 eV screening cutoff) on 4 vCPUs (AMD EPYC), summing to 2.2 min.", "G₀W₀@r²SCAN quasiparticle energies with their ground state, 2 runs (9 atoms): 46 s (98 k-points, 504 bands, 100 eV screening cutoff) and 57 s (9 k-points, 1,892 bands, 260 eV screening cutoff) on 16 vCPUs (AMD EPYC).", "r²SCAN+rVV10 single point with band energies, 2 runs (9 atoms, 98 k-points): 9 s (bands at 2 k-points) and 13 s (bands at 19 k-points) on 4 vCPUs (AMD EPYC).", "r²SCAN single point, 2 runs (9 atoms): 9 s (98 k-points) and 11 s (242 k-points) on 4 vCPUs (AMD EPYC).", "r²SCAN single point with band energies, 2 runs (9 atoms, 98 k-points): 8 s (bands at 18 k-points) and 10 s (bands at 47 k-points) on 4 vCPUs (AMD EPYC).", "r²SCAN+SOC single point with band energies (9 atoms, 98 k-points, with a search for the band edges over many further k-points): 12 s on 16 vCPUs (AMD EPYC).", "r²SCAN single point with band energies (9 atoms, 98 k-points, bands at 3 k-points): 7 s on 4 vCPUs (AMD EPYC).", "Together these used 44 vCPU-minutes."]}}